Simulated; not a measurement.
{"formula": "BaIrAuBi2", "space_group": "P2_1/m", "property": "band gap", "method": {"name": "HSE06, without phonons or spin–orbit coupling, but for the values that name the coupling", "program": "dft", "known_error": "In our tests HSE06 closed several narrow gaps, of up to 0.3 eV, and an optical one of 0.75 eV. A zero can also be false where the real crystal has a lower symmetry."}, "structure": {"cell": {"a": 4.957, "b": 4.916, "c": 10.847, "beta": 91.35}, "sites": [["Ba", "2e", 0.2374, 0.25, 0.2462], ["Ir", "2e", 0.2551, 0.25, 0.6112], ["Au", "2e", 0.7947, 0.25, 0.9997], ["Bi", "2e", 0.2872, 0.25, 0.8578], ["Bi", "2e", 0.7495, 0.25, 0.5008]], "relaxed_in": "r²SCAN+rVV10", "starting_structure": "a calculated one from the Open Quantum Materials Database"}, "values": {"band_gap_eV": 0.0, "band_gap_with_spin_orbit_eV": 0.0}, "ground_state": {"method": "r²SCAN+rVV10", "program": "dft", "energy_above_hull_meV_per_atom": 109, "band_gap_eV": 0.0, "band_gap_with_spin_orbit_eV": 0.0, "magnetic_order": "none"}, "notes_on_the_results": {"notes": ["When HSE06 is made self-consistent with spin–orbit coupling, there is still no gap."]}, "run_times": {"this_property": ["HSE06 single point with band energies (10 atoms, 64 k-points, bands at 8 k-points): 65 s on 16 vCPUs (Intel Xeon).", "r²SCAN+SOC single point with band energies (10 atoms, 100 k-points, with a search for the band edges over many further k-points): 30 s on 16 vCPUs (AMD EPYC).", "HSE06+SOC single point with band energies (10 atoms, 64 k-points, bands at 3 k-points): 7.8 min on 32 vCPUs (Intel Xeon).", "r²SCAN single point (10 atoms, 40 k-points): 17 s on 4 vCPUs (Intel Xeon).", "r²SCAN single point (10 atoms, 360 k-points): 10 s on 16 vCPUs (AMD EPYC).", "r²SCAN single point with band energies (10 atoms, 160 k-points, bands at 244 k-points): 9 s on 16 vCPUs (AMD EPYC).", "Together these used 4.7 vCPU-hours."]}}